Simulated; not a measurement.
{"formula": "Ag3RhF6", "space_group": "C2/m", "property": "effective masses", "method": {"name": "r²SCAN without spin–orbit coupling or phonons, as the bare bands' conductivity masses, averaged over each edge's carriers at 300 K", "program": "The DFT code and BoltzTraP2 26.3.1"}, "notes": ["A carrier's mass is the harmonic mean over directions.", "The distance to the next band is the least at one k-point, among the states within 0.1 eV of the edge.", "The remaining notes are on the crystal's structure and ground state.", "r²SCAN puts Cu's and Ag's filled d levels too high, so such a compound's gap is typically 1 to 2 eV too narrow, and can close."], "caution": "Some of these results are doubtful; see the notes after them.", "structure": {"cell": {"a": 9.746, "b": 5.559, "c": 6.318, "beta": 126.3}, "sites": [["Ag", "2a", 0, 0, 0], ["Ag", "4i", 0.3005, 0, 0.8139], ["Rh", "2d", 0, 0.5, 0.5], ["F", "4i", 0.2717, 0, 0.4261], ["F", "8j", 0.0796, 0.2585, 0.7804]], "relaxed_in": "r²SCAN", "starting_structure": "a calculated one from the Alexandria database"}, "values": {"electron_mass_mₑ": 0.61, "electron_masses_by_direction_mₑ": {"at 9° from c": 0.52, "along b": 0.64, "at 9° from the normal to the bc plane": 0.68}, "electron_density_of_states_mass_mₑ": 0.6, "effective_density_of_conduction_states_at_300_K_per_cm3": 1.2e+19, "conduction_bottom_at": "Γ", "distance_to_the_next_conduction_band_eV": 1.53, "hole_mass_mₑ": 4.8, "hole_masses_by_direction_mₑ": {"at 14° from a": 2.8, "along b": 7.3, "at 14° from the normal to the ab plane": 7.7}, "hole_density_of_states_mass_mₑ": 7.0, "effective_density_of_valence_states_at_300_K_per_cm3": 4.7e+20, "valence_top_at": "Γ", "distance_to_the_next_valence_band_eV": 0.03}, "ground_state": {"method": "r²SCAN", "program": "dft", "energy_above_hull_meV_per_atom": 0, "magnetic_order": "none"}, "notes_on_the_results": {"notes": ["The gap of these bands, 1.17 eV, is well under HSE06's with spin–orbit coupling, 2.65, but HSE06 can overstate the gaps of such compounds, so either may be the nearer."], "on_the_method": {"known_error": "We have no test on bands as narrow as its holes', whose masses depend strongly on the functional, and whose real carriers often hop as small polarons."}}, "run_times": {"this_property": ["r²SCAN single point with band energies, 2 runs (10 atoms, 4×4×4 k-mesh): 10 s (bands at 116 k-points) and 12 s (bands at 148 k-points) on 4 vCPUs (AMD EPYC).", "r²SCAN single point with band energies, 3 runs (10 atoms, 4×4×4 k-mesh): from 8 s to 12 s (both of those: bands at 320 k-points) on 16 vCPUs (AMD EPYC), summing to 29 s.", "BoltzTraP2, band interpolation and Boltzmann transport (10 atoms, 4 bands, 524 irreducible k-points): 11 s on 4 vCPUs (AMD EPYC).", "Together these used 9.9 vCPU-minutes."]}}